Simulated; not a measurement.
{"formula": "Ag2SO4", "space_group": "Fddd", "property": "doping limits", "method": {"name": "r²SCAN supercells of the charged native defects, at one k-point, corrected for their size, and set against HSE06's band edges", "program": "VASP 6.6.1, with our DFT code for the band edges and the permittivity, and pydefect 0.10.1 for the correction", "known_error": "Where two crystals' limits differed by 0.75 eV or more, the one with the lower value had reached the higher measured carrier density in 26 of 26 p-type pairs, mostly against three oxides, and 36 of 47 n-type ones, and in wide gaps the limits can be too hopeful by 0.7 eV or more."}, "notes": ["The limits are from vacancies of Ag, S and O; the vacancy of a whole SO₄ ion; interstitial Ag, S and O; the antisites O on Ag, O on S, Ag on O and S on O. Net charges are in brackets, with any spin. With its electrons paired, each is taken at its usual charges, or, if it has none, at growing charges of both signs, up to one that is too great for it, and beyond 4 only as far as its ions' full charges lead. Unpaired electrons are tried where one of those states has a level for them. A listed state needn't be the defect's stable one anywhere in the gap, and at a high charge may include carriers that the host traps beside it. No molecular ion was calculated as an interstitial. The supercell has 56 atoms, and its images lie 10.0 Å apart. There, at one mean-value k-point, away from Γ, VASP relaxed 45 defect structures with PBEsol, and then, with r²SCAN, each defect's best at each charge that it held. A relaxation stops, often at its first step in the second functional, once it is predicted to gain under 4 meV more in the first or 8 meV in the second, and that gain is counted. One that runs out of steps may have up to 50 meV left. The size correction (after Kumagai and Oba) uses a static permittivity of 6.1 to 15.6 by axis.", "A limit is the Fermi level at which the first of these native defects costs nothing, and says nothing of whether a dopant dissolves or is shallow.", "The remaining notes are on the crystal's structure and ground state.", "r²SCAN puts Cu's and Ag's filled d levels too high, so such a compound's gap is typically 0.8 to 1.5 eV too narrow, and can close."], "caution": "Some of these results are doubtful; see the notes after them.", "structure": {"origin_choice": 2, "cell": {"a": 5.573, "b": 10.963, "c": 12.541}, "sites": [["Ag", "16f", 0.125, 0.4263, 0.125], ["S", "8a", 0.125, 0.125, 0.125], ["O", "32h", 0.0267, 0.2955, 0.4436]], "relaxed_in": "r²SCAN", "starting_structure": "a measured one from the Crystallography Open Database"}, "values": {"host_band_gap_eV": 3.01, "p_type_limit_above_valence_band_eV": null, "n_type_limit_below_conduction_band_eV": 1.52, "growth_for_these_limits": "the best for each doping"}, "ground_state": {"method": "r²SCAN", "program": "our DFT code", "energy_above_hull_meV_per_atom": 0, "magnetic_order": "none"}, "notes_on_the_results": {"notes": ["Aligned by the mean electrostatic potential, HSE06's valence-band top lies 0.88 eV below r²SCAN's, and its conduction-band bottom 0.49 eV above r²SCAN's, whose gap is 1.64 eV with the supercell's settings. The chemical potentials are bounded by the crystal's competing phases, calculated in our DFT code with r²SCAN at 0 K, and by O₂ at 1000 K and 1 bar, with free energies from CODATA and the NIST-JANAF tables. Any lower form of its own formula is ignored.", "p-type limit: not settled, since the whole cell rearranged around interstitial S (6+), which might pin first. The structures that did settle put it at −0.16 eV or more, counted from the valence-band top into the gap. Only with the Fermi level at that value would interstitial Ag (+) cost nothing. This is with chemical potentials, counted from the elements at 0 K, of −0.41 eV for Ag, −1.69 eV for S and −1.10 eV for O, in equilibrium with O₂ gas at 1000 K and 1 bar and solid Ag₂S₂O₇ from the Materials Project.", "In that growth, with the Fermi level at the valence-band top, the formation energies, in the order in which the donors would pin it, are 0.16 eV for interstitial Ag (+), 0.91 eV for the SO₄ vacancy (2+), 1.27 eV for Ag on O (+), 2.63 eV for O on Ag (+) and 2.84 eV for the SO₄ vacancy (+, spin 1/2). For O on S (2+) and O on S (4+) there is only a rough estimate from PBEsol, by which each would pin the Fermi level later. Interstitial Ag (+) has 4 O at 2.25 to 2.42 Å and 2 Ag at 2.73 Å.", "n-type limit: 1.52 eV, counted from the conduction-band bottom into the gap. With the Fermi level there, the Ag vacancy (−) costs nothing. This is in the growth that favours n-type doping most, with chemical potentials, counted from the elements at 0 K, of −0.30 eV for Ag, −1.07 eV for S and −1.31 eV for O, in equilibrium with solid Ag₃SO₄ from our own calculations and solid Ag₂S₂O₇ from the Materials Project. The limit depends on how stable solid Ag₃SO₄ really is, for which only a predicted structure was used.", "In that growth, with the Fermi level at the conduction-band bottom, the formation energies, in the order in which the acceptors would pin it, are −1.52 eV for the Ag vacancy (−) and 1.90 eV for O on Ag (−). For the S vacancy (6−), interstitial O (2−), O on Ag (3−), O on S (2−), O on S (4−), O on S (6−), O on S (8−), Ag on O (−) and Ag on O (3−) there is only a rough estimate from PBEsol, by which each would pin the Fermi level later. Around the Ag vacancy (−), its 6 nearest O (at first 2.36 to 2.71 Å away) move about 0.1 Å outwards.", "HSE06 often falls short in a gap this wide. DD-RSH-CAM, a hybrid whose exact exchange follows the crystal's screening in r²SCAN, puts the band edges 5.0 eV apart, by our DFT code and without spin–orbit coupling. In oxides that is often 0.5 eV or more too wide. With its edges in place of HSE06's, the same defects would give an n-type limit of 2.04 eV. In our tests on four oxides and nitrides, published n-type limits lay within about 0.2 eV of DD-RSH-CAM's, and three p-type ones between the two hybrids'.", "The O vacancy (2+), the O vacancy (+), O on Ag (3+), O on Ag (2+), Ag on O (3+), Ag on O (2+), S on O (2+) and S on O (+) are left out, since each doesn't hold that charge here, and takes electrons from the valence band or from distant atoms. S on O (2−) and S on O (−) are left out, since each doesn't hold that charge here, and gives electrons to the conduction band or to distant atoms. Whether a defect holds a charge was tested only in PBEsol or r²SCAN, so a state that is left out might be held with the Fermi level between r²SCAN's band edge and HSE06's.", "The remaining notes are on the crystal's structure and ground state.", "Its cell's b ends 7% longer than in the measured structure from which it began, which is beyond the usual error."]}, "run_times": {"this_property": ["Our DFT code, r²SCAN single point (14 atoms, 4×4×4 k-mesh): 10 s on 4 vCPUs (AMD EPYC).", "Our DFT code, HSE06 single point with band energies (14 atoms, 4×4×4 k-mesh, bands at 1 k-point): 40 s on 16 vCPUs (AMD EPYC).", "Our DFT code, r²SCAN single point with band energies (14 atoms, 162 k-points, bands at 4 k-points): 15 s on 4 vCPUs (AMD EPYC).", "Our DFT code, r²SCAN DFPT Γ-point phonons, permittivity and Born charges with their ground state (14 atoms, 96 k-points, further k-points of its own for the field's response): 38 s on 16 vCPUs (AMD EPYC).", "pydefect, finite-size charge corrections, 52 runs: 2 to 3 s each on 4 vCPUs, summing to 1.8 min.", "Our DFT code, r²SCAN DFPT permittivity and Born charges with their ground state (14 atoms, 96 k-points, further k-points of its own for the field's response): 29 s on 16 vCPUs (AMD EPYC).", "Our DFT code, RPA@r²SCAN dielectric matrix at one q-point with its ground state (14 atoms, 3 k-points, 799 empty bands, 150 eV screening cutoff): 12 s on 16 vCPUs (AMD EPYC).", "Our DFT code, DD-RSH-CAM single point (14 atoms, 4×4×4 k-mesh): 44 s on 16 vCPUs (AMD EPYC).", "Our DFT code, DD-RSH-CAM's screened stand-in single point with band energies (14 atoms, 4×4×4 k-mesh, bands at 1 k-point): 61 s on 16 vCPUs (AMD EPYC).", "Its runs, timed or not, include those on the perfect crystal, and any on an element, but not those behind its hull of competing phases."]}}